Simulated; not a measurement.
{"formula": "Rb3Mn2Br8", "space_group": "R-3m", "property": "plasma frequency and Fermi velocity", "method": {"name": "r²SCAN+U+rVV10 (U = 1.7 eV on Mn)", "program": "The DFT code and BoltzTraP2 26.3.1", "known_error": "In our tests on 28 metals, its plasma frequencies missed the measured ones by 13% in the median and were mostly too high, most of all in the magnets Fe and FeSn, at 1.7 and 2.6 times the measured."}, "notes": ["BoltzTraP2 interpolated the bands from 165 irreducible k-points. The sums over the Fermi surface are at 300 K, without spin–orbit coupling. The plasma frequency is Drude's, unscreened. All electrons are taken to have one mean free path λ, which isn't calculated. Correlations that make electrons heavier are left out.", "These figures depend on the U, and this method can leave a real Mott insulator metallic.", "These are the figures of the magnetic order that is given, and can change much with that order.", "The remaining notes are on the crystal's structure and ground state.", "r²SCAN+U+rVV10 can choose the wrong magnetic order, or give one to a crystal that really has none."], "caution": "Some of these results are doubtful; see the notes after them.", "values": {"plasma_frequency_eV": 1.07, "rms_fermi_velocity_1e5_m_per_s": 1.49, "resistivity_times_mean_free_path_1e-16_ohm_m2": 74.4, "lowest_plasma_frequency_eV": 0.13, "highest_plasma_frequency_eV": 1.3, "resistivity_times_mean_free_path_along_best_axis_1e-16_ohm_m2": 50.0, "resistivity_times_mean_free_path_along_worst_axis_1e-16_ohm_m2": null, "spin_polarisation_of_current_percent": 100}, "structure": {"cell": {"a": 7.372, "c": 28.85}, "sites": [["Rb", "3a", 0, 0, 0], ["Rb", "6c", 0, 0, 0.2047], ["Mn", "6c", 0, 0, 0.4033], ["Br", "6c", 0, 0, 0.3186], ["Br", "18h", 0.1579, 0.8421, 0.1041]], "relaxed_in": "r²SCAN+U+rVV10 (U = 1.7 eV on Mn)", "starting_structure": "a calculated one from the Alexandria database"}, "ground_state": {"method": "r²SCAN+U+rVV10", "program": "dft", "energy_above_hull_meV_per_atom": 82, "magnetic_order": "ferromagnetic", "kind_of_order_is_decided_in_this_method": false}, "notes_on_the_results": {"notes": ["The plasma frequency is 1.30 eV in the ab plane and 0.13 along c, with a root mean square of 1.07.", "The resistivity times λ is 50.0 × 10⁻¹⁶ Ω m² in the ab plane and 2900 along c, with a harmonic mean of 74.4. A product of over 999 isn't given as a value, since it is only rough, and the k-mesh's noise can make it far too low.", "The mean plasma frequency is 1.07 eV for the majority spin and 0.00 eV for the minority spin, which add in squares. In these sums the two spins have 0.68 and 0.00 states per eV and atom. With one relaxation time, the current's spin polarisation is 100%, in favour of the majority spin.", "A plasma frequency under 0.2 eV may be mostly the k-mesh's noise.", "The remaining notes are on the crystal's structure and ground state.", "The magnetic order is undecided, since the lowest states are too close to rank with confidence.", "The crystal comes out as a metal with its U, which suits insulators: a U favours moments, and an order of charges or orbitals that would open a gap can be missed."]}, "run_times": {"this_property": ["r²SCAN+U+rVV10 single point with band energies, 5 runs (13 atoms, 196 k-points, spin-polarised): from 29 s (bands at 58 k-points) to 1.8 min (bands at 320 k-points) on 16 vCPUs (Intel Xeon), summing to 5.0 min.", "BoltzTraP2, band interpolation and Boltzmann transport, 3 runs (13 atoms, 5 bands): from 2 s (28 irreducible k-points) to 4 s (165 irreducible k-points) on 4 vCPUs (AMD EPYC), summing to 8 s.", "Together these used 80 vCPU-minutes."]}}